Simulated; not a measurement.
{"series": "ZnO with n Cd on cation sites, in a cell of 48 formula units, as a film at -3% strain", "what_changes": "the number n", "about": "These values are gathered from the members' own records, and the series may have further members that aren't given here. A pair of members is compared in the methods that have both. The methods disagree on it if two put it in opposite orders, each by more than any stated margin, and it's otherwise too close to tell if one is within that margin. Signs are counted likewise. A percentage is null where the mean size is within the margin. Agreement between methods doesn't show that they're right.", "quantities": [{"quantity": "the wurtzite phase's gap, in eV", "methods_and_checks": ["DFT, from structures that the learned potential PET-MAD proposed. Each semilocal functional has its own relaxations, and any other method is a single point on those of r²SCAN+rVV10. A film is a bulk cell, strained from its own composition's stress-free wurtzite phase. The gap counts a defect's level. The nearest checks against measurements follow. The HSE06 gap, against AlScN, AlBN, AlYN and ZnMgO films: 12% off on 13 values (mark 10%); the changes are 39% off; 7 of 8 go the right way. This missed our marks."], "members": [{"member": "n = 0 (Zn48O48)", "r²SCAN+rVV10": 1.17, "r²SCAN": 1.21, "PBEsol": 0.67, "LDA": 0.77, "HSE06": 2.52, "G₀W₀@r²SCAN": 3.05}, {"member": "n = 4 (Zn44Cd4O48)", "r²SCAN+rVV10": 0.99, "r²SCAN": 1.03, "PBEsol": 0.51, "LDA": 0.59, "HSE06": 2.3}, {"member": "n = 12 (Zn36Cd12O48)", "r²SCAN+rVV10": 0.7, "r²SCAN": 0.75, "PBEsol": 0.25, "LDA": 0.3, "HSE06": 1.94}], "agreement": {"margin": 0.03, "all methods": {"on_each_member's_sign": {"agree": 3, "disagree": 0}, "on_each_pair's_order": {"agree": 3, "disagree": 0}}, "r²SCAN against r²SCAN+rVV10": {"on_each_member's_sign": {"agree": 3, "disagree": 0}, "on_each_pair's_order": {"agree": 3, "disagree": 0}, "mean_difference": 0.0433, "mean_absolute_difference_as_percent_of_the_mean_size": 4.5, "mean_absolute_difference_in_changes_between_members_as_percent_of_their_mean_size": 2.1}, "PBEsol against r²SCAN+rVV10": {"on_each_member's_sign": {"agree": 3, "disagree": 0}, "on_each_pair's_order": {"agree": 3, "disagree": 0}, "mean_difference": -0.477, "mean_absolute_difference_as_percent_of_the_mean_size": 50.0, "mean_absolute_difference_in_changes_between_members_as_percent_of_their_mean_size": 10.6}, "LDA against r²SCAN+rVV10": {"on_each_member's_sign": {"agree": 3, "disagree": 0}, "on_each_pair's_order": {"agree": 3, "disagree": 0}, "mean_difference": -0.4, "mean_absolute_difference_as_percent_of_the_mean_size": 42.0, "mean_absolute_difference_in_changes_between_members_as_percent_of_their_mean_size": 0.0}, "HSE06 against r²SCAN+rVV10": {"on_each_member's_sign": {"agree": 3, "disagree": 0}, "on_each_pair's_order": {"agree": 3, "disagree": 0}, "mean_difference": 1.3, "mean_absolute_difference_as_percent_of_the_mean_size": 136.4, "mean_absolute_difference_in_changes_between_members_as_percent_of_their_mean_size": 23.4}}}, {"quantity": "the barrier to uniform reversal by the layered hexagonal structure, in meV per formula unit", "methods_and_checks": ["DFT, from structures that the learned potential PET-MAD proposed. Each semilocal functional has its own relaxations, and any other method is a single point on those of r²SCAN+rVV10. A film is a bulk cell, strained from its own composition's stress-free wurtzite phase. A barrier is its top over the starting state, so it leaves out the larger climb from any lower structure on the way. Barriers have no measured values. The nearest checks against measurements follow, for r²SCAN+rVV10. The steepest slope of a uniform reversal's energy against its polarisation, in stress-free cells, against alloy films' coercive fields: 4.0 times as large on 9 values (mark 50%). This missed our marks. In clamped AlScN it's 6 times. Films switch by nuclei and moving walls. That slope's relative changes, against those of coercive fields: the changes are 39% off; 12 of 14 go the right way. This met our marks."], "members": [{"member": "n = 0 (Zn48O48)", "r²SCAN+rVV10": 469.0, "r²SCAN": 450.0, "PBEsol": 442.9, "LDA": 490.4, "HSE06": 489.0, "RPA@r²SCAN": 501.1}, {"member": "n = 4 (Zn44Cd4O48)", "r²SCAN+rVV10": 375.2, "r²SCAN": 361.4, "PBEsol": 345.3, "LDA": 377.5, "HSE06": 380.9}, {"member": "n = 12 (Zn36Cd12O48)", "r²SCAN+rVV10": 351.0, "r²SCAN": 336.2, "PBEsol": 322.8, "LDA": 353.8, "HSE06": 355.8}], "agreement": {"margin": 2.0, "all methods": {"on_each_member's_sign": {"agree": 3, "disagree": 0}, "on_each_pair's_order": {"agree": 3, "disagree": 0}}, "r²SCAN against r²SCAN+rVV10": {"on_each_member's_sign": {"agree": 3, "disagree": 0}, "on_each_pair's_order": {"agree": 3, "disagree": 0}, "mean_difference": -15.9, "mean_absolute_difference_as_percent_of_the_mean_size": 4.0, "mean_absolute_difference_in_changes_between_members_as_percent_of_their_mean_size": 4.4}, "PBEsol against r²SCAN+rVV10": {"on_each_member's_sign": {"agree": 3, "disagree": 0}, "on_each_pair's_order": {"agree": 3, "disagree": 0}, "mean_difference": -28.1, "mean_absolute_difference_as_percent_of_the_mean_size": 7.0, "mean_absolute_difference_in_changes_between_members_as_percent_of_their_mean_size": 3.2}, "LDA against r²SCAN+rVV10": {"on_each_member's_sign": {"agree": 3, "disagree": 0}, "on_each_pair's_order": {"agree": 3, "disagree": 0}, "mean_difference": 8.83, "mean_absolute_difference_as_percent_of_the_mean_size": 2.2, "mean_absolute_difference_in_changes_between_members_as_percent_of_their_mean_size": 16.2}, "HSE06 against r²SCAN+rVV10": {"on_each_member's_sign": {"agree": 3, "disagree": 0}, "on_each_pair's_order": {"agree": 3, "disagree": 0}, "mean_difference": 10.2, "mean_absolute_difference_as_percent_of_the_mean_size": 2.6, "mean_absolute_difference_in_changes_between_members_as_percent_of_their_mean_size": 12.9}}}, {"quantity": "the barrier on the lowest free path found, in meV per formula unit", "methods_and_checks": ["DFT, from structures that the learned potential PET-MAD proposed. Each semilocal functional has its own relaxations, and any other method is a single point on those of r²SCAN+rVV10. A film is a bulk cell, strained from its own composition's stress-free wurtzite phase. A barrier is its top over the starting state, so it leaves out the larger climb from any lower structure on the way. On a free path the rows of atoms needn't reverse in step, so its barrier depends on the cell's size. The main method is r²SCAN+rVV10. The other methods have only the saddle that is highest in the main one. Barriers have no measured values. The nearest checks against measurements follow, for r²SCAN+rVV10. The steepest slope of a uniform reversal's energy against its polarisation, in stress-free cells, against alloy films' coercive fields: 4.0 times as large on 9 values (mark 50%). This missed our marks. In clamped AlScN it's 6 times. Films switch by nuclei and moving walls. That slope's relative changes, against those of coercive fields: the changes are 39% off; 12 of 14 go the right way. This met our marks."], "members": [{"member": "n = 0 (Zn48O48)", "r²SCAN+rVV10": 85.6, "r²SCAN": 77.6, "PBEsol": 74.5, "LDA": 84.5, "HSE06": 71.0}, {"member": "n = 4 (Zn44Cd4O48)", "r²SCAN+rVV10": 76.4, "r²SCAN": 68.6, "PBEsol": 65.8, "LDA": 75.3, "HSE06": 61.0}, {"member": "n = 12 (Zn36Cd12O48)", "r²SCAN+rVV10": 72.0, "r²SCAN": 65.1, "PBEsol": 62.3, "LDA": 71.3, "HSE06": 59.7}], "agreement": {"margin": 2.0, "all methods": {"on_each_member's_sign": {"agree": 3, "disagree": 0}, "on_each_pair's_order": {"agree": 2, "disagree": 0, "too_close_to_tell": 1}}, "r²SCAN against r²SCAN+rVV10": {"on_each_member's_sign": {"agree": 3, "disagree": 0}, "on_each_pair's_order": {"agree": 3, "disagree": 0}, "mean_difference": -7.57, "mean_absolute_difference_as_percent_of_the_mean_size": 9.7, "mean_absolute_difference_in_changes_between_members_as_percent_of_their_mean_size": 8.1}, "PBEsol against r²SCAN+rVV10": {"on_each_member's_sign": {"agree": 3, "disagree": 0}, "on_each_pair's_order": {"agree": 3, "disagree": 0}, "mean_difference": -10.5, "mean_absolute_difference_as_percent_of_the_mean_size": 13.4, "mean_absolute_difference_in_changes_between_members_as_percent_of_their_mean_size": 10.3}, "LDA against r²SCAN+rVV10": {"on_each_member's_sign": {"agree": 3, "disagree": 0}, "on_each_pair's_order": {"agree": 3, "disagree": 0}, "mean_difference": -0.967, "mean_absolute_difference_as_percent_of_the_mean_size": 1.2, "mean_absolute_difference_in_changes_between_members_as_percent_of_their_mean_size": 2.9}, "HSE06 against r²SCAN+rVV10": {"on_each_member's_sign": {"agree": 3, "disagree": 0}, "on_each_pair's_order": {"agree": 2, "disagree": 0, "too_close_to_tell": 1}, "mean_difference": -14.1, "mean_absolute_difference_as_percent_of_the_mean_size": 18.1, "mean_absolute_difference_in_changes_between_members_as_percent_of_their_mean_size": 22.8}}}, {"quantity": "the polarisation that reverses by the layered hexagonal structure, in μC/cm²", "methods_and_checks": ["DFT, from structures that the learned potential PET-MAD proposed. Each semilocal functional has its own relaxations, and any other method is a single point on those of r²SCAN+rVV10. A film is a bulk cell, strained from its own composition's stress-free wurtzite phase. The nearest checks against measurements follow, for r²SCAN+rVV10. The polarisation, against the remanent one of AlScN, AlBN, AlYN, AlGdN, GaScN and ZnMgO films: 7% off on 15 values (mark 10%); the changes are 37% off; 6 of 6 go the right way. This met our marks."], "members": [{"member": "n = 0 (Zn48O48)", "r²SCAN+rVV10": 99.2, "r²SCAN": 98.1, "PBEsol": 99.0, "LDA": 102.2}, {"member": "n = 4 (Zn44Cd4O48)", "r²SCAN+rVV10": 97.2, "r²SCAN": 96.1, "PBEsol": 97.1, "LDA": 100.3}, {"member": "n = 12 (Zn36Cd12O48)", "r²SCAN+rVV10": 93.2, "r²SCAN": 92.2, "PBEsol": 93.3, "LDA": 96.4}], "agreement": {"margin": 0.3, "all methods": {"on_each_member's_sign": {"agree": 3, "disagree": 0}, "on_each_pair's_order": {"agree": 3, "disagree": 0}}, "r²SCAN against r²SCAN+rVV10": {"on_each_member's_sign": {"agree": 3, "disagree": 0}, "on_each_pair's_order": {"agree": 3, "disagree": 0}, "mean_difference": -1.07, "mean_absolute_difference_as_percent_of_the_mean_size": 1.1, "mean_absolute_difference_in_changes_between_members_as_percent_of_their_mean_size": 1.7}, "PBEsol against r²SCAN+rVV10": {"on_each_member's_sign": {"agree": 3, "disagree": 0}, "on_each_pair's_order": {"agree": 3, "disagree": 0}, "mean_difference": -0.0667, "mean_absolute_difference_as_percent_of_the_mean_size": 0.1, "mean_absolute_difference_in_changes_between_members_as_percent_of_their_mean_size": 5.0}, "LDA against r²SCAN+rVV10": {"on_each_member's_sign": {"agree": 3, "disagree": 0}, "on_each_pair's_order": {"agree": 3, "disagree": 0}, "mean_difference": 3.1, "mean_absolute_difference_as_percent_of_the_mean_size": 3.2, "mean_absolute_difference_in_changes_between_members_as_percent_of_their_mean_size": 3.3}}}]}